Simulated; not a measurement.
{"formula": "BaAg2SnSe4", "space_group": "I222", "property": "point defect", "of": {"defect": "Ba vacancy"}, "method": {"name": "HSE06 supercell at one k-point, with the atoms held where r²SCAN+rVV10 left them after a search in PBEsol, and corrected for its size", "program": "VASP 6.6.1, with our DFT code for the band gap and the permittivities, and pydefect 0.10.1 for the correction"}, "notes": ["Charges from +2 to −2 were calculated, in a supercell of 48 atoms whose images lie 11.2 Å apart. There, at one mean-value k-point, away from Γ, VASP relaxed 20 defect structures with PBEsol, and then, with r²SCAN+rVV10, the best at each charge that the defect held. A relaxation stops, often at its first step in the second functional, once it is predicted to gain under 4 meV more in the first or 8 meV in the second, and that gain is counted. One that runs out of steps may have up to 50 meV left. The size correction (after Kumagai and Oba) uses a static permittivity of 10.6 to 14.5 by axis.", "At a charge of 0 or above, the vacancy's holes can bond the anions around it in many ways. So further starting structures brought those anions together, or moved one towards the empty site. The most promising new structures, if any, were also relaxed in r²SCAN+rVV10, and count where it finds them clearly lower. A still lower one isn't ruled out.", "A shallow level's depth isn't the hybrid's own, since the model takes its mass and permittivity from the study in r²SCAN.", "The remaining notes are on the crystal's structure and ground state.", "r²SCAN+rVV10 puts Cu's and Ag's filled d levels too high, so such a compound's gap is typically 0.6 to 1.1 eV too narrow, and can close."], "caution": "Some of these results are doubtful; see the notes after them.", "values": {"host_band_gap_eV": 0.87, "stable_charges": [0, -1, -2], "transition_levels": [{"charges": "0/-1", "above_valence_band_eV": 0.03, "below_conduction_band_eV": 0.83, "kind": "shallow acceptor"}, {"charges": "-1/-2", "above_valence_band_eV": 0.13, "below_conduction_band_eV": 0.74, "kind": "shallow acceptor"}]}, "structure": {"cell": {"a": 7.14, "b": 7.463, "c": 8.339}, "sites": [["Ag", "4i", 0, 0, 0.3208], ["Ba", "2b", 0.5, 0, 0], ["Sn", "2d", 0, 0.5, 0], ["Se", "8k", 0.205, 0.3019, 0.1738]], "relaxed_in": "r²SCAN+rVV10", "starting_structure": "a measured one from the Crystallography Open Database"}, "ground_state": {"method": "r²SCAN+rVV10", "program": "our DFT code", "energy_above_hull_meV_per_atom": 0, "magnetic_order": "none"}, "notes_on_the_results": {"notes": ["VASP then ran HSE06 on two of the defect's structures and on the perfect cell, with the atoms held. Those are the states that were stable in r²SCAN or might become so, and the hybrid hasn't tested any other charge. The valence-band top is the perfect cell's highest level, moved by r²SCAN's step from its k-point to the true top, and the gap of 0.9 eV is HSE06's by our DFT code. These values leave out spin–orbit coupling, which hardly changes the ground state's gap.", "As the Fermi level rises through the gap, the defect's charge goes from 0 to −1, then −2. (0/−1) is shallow: no deeper state of its hole was found, and a hydrogen-like model with a calculated band mass of 0.36 free-electron masses binds it by roughly 0.032 eV. (−1/−2) is shallow: no deeper state of its hole was found, and a hydrogen-like model with a calculated band mass of 0.36 free-electron masses binds it by roughly 0.13 eV. No positive state was found to be stable in the gap.", "Counting from the valence-band top, the study from r²SCAN+rVV10's energies, in the same gap, has (0/−1) shallow, about 0.032 eV from the valence-band top by a hydrogen-like model; (−1/−2) shallow, about 0.13 eV from the valence-band top by a hydrogen-like model.", "At a charge of −2, its 8 nearest Se (at first 3.42 Å away) move by up to 0.2 Å outwards, and its 4 nearest Ag (at first 4.02 Å away) move by 0.1 to 0.5 Å inwards.", "In HSE06 some of the charge is in a band at a charge of −1, so that state is left out.", "These further numbers aren't settled. A state at a charge of −1 isn't counted, since some of the charge is in a band. If it is counted, then by HSE06's own states, at −1 and −2, (−1/−2) lies 0.03 eV inside the valence band. The energy of so spread a hole depends on the cell. At its one k-point, the perfect crystal's highest filled level lies 0.35 eV below the valence-band top, and the hole gains up to 0.10 eV by exchange with itself."], "on_the_method": {"known_error": "This sort of defect wasn't checked systematically, but donors' levels deeper than 0.1 eV were 0.3 eV from measured ones on average, and anion vacancies' 0.5 eV."}}, "run_times": {"this_property": ["Our DFT code, r²SCAN single point, 2 runs (8 atoms): 7 s (45 k-points) and 13 s (192 k-points) on 4 vCPUs (AMD EPYC).", "Our DFT code, r²SCAN single point with band energies, 2 runs (8 atoms, 108 k-points): 13 s (bands at 8 k-points) and 33 s (bands at 95 k-points) on 4 vCPUs (AMD EPYC).", "Our DFT code, HSE06 single point with band energies (8 atoms, 4×4×4 k-mesh, bands at 2 k-points): 62 s on 16 vCPUs (AMD EPYC).", "Our DFT code, HSE06 single point (8 atoms, 4×4×4 k-mesh): 48 s on 16 vCPUs (AMD EPYC).", "Our DFT code, r²SCAN single point with band energies (8 atoms, 96 k-points, bands at 4 k-points): 14 s on 4 vCPUs (AMD EPYC).", "Our DFT code, r²SCAN DFPT Γ-point phonons, permittivity and Born charges with their ground state (8 atoms, 192 k-points, 8×8×8 k-mesh for the density and further k-points of its own for the field's response): 1.9 min on 16 vCPUs (AMD EPYC).", "pydefect, finite-size charge corrections, 10 runs: 2 to 3 s each on 4 vCPUs (AMD EPYC), summing to 24 s.", "Its runs, timed or not, include those on the perfect crystal, and the semilocal search for the defect's structures."]}}